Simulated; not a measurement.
{"formula": "Hg3AsS4Cl", "space_group": "P6_3mc", "property": "an insulator's quasiparticle gap, as photoemission measures it", "method": {"name": "G₀W₀, starting from the crystal as relaxed in r²SCAN", "program": "dft", "settings": {"start": "HSE06"}, "as_run": ["G₀W₀ from HSE06, by the DFT code, on the structure that r²SCAN relaxed in the DFT code, with the screening's full dependence on frequency and without spin–orbit coupling or phonons."], "by_quantity": ["band gap, least direct gap: G₀W₀ from HSE06"], "in_general": "One step of many-body perturbation theory corrects a starting functional's band edges for screened exchange and correlation. Excitons, phonons and spin–orbit coupling, which usually lower absorption edges, are left out. Started from r²SCAN it averaged 0.1 eV above 24 simple solids' measured gaps, and started from HSE06 0.3, scattering by 0.2. From r²SCAN, shallow filled d levels left gaps too narrow, by 1.4 eV in CuCl and 0.5 in ZnO, probably partly because our basis is incomplete. The DFT code calculates the quasiparticle levels. Our own scripts extrapolate them in plane waves and k-points, interpolate the corrections onto the crystal's denser bands, and for heavy atoms may estimate spin–orbit coupling from its effect in r²SCAN."}, "notes": ["G₀W₀ from HSE06, by the DFT code, on the structure that r²SCAN relaxed in the DFT code, with the screening's full dependence on frequency and without spin–orbit coupling or phonons."], "caution": "Some of these results are doubtful; see the notes after them.", "values": {"band_gap_by_G₀W₀_from_HSE06_in_eV": 2.85, "least_direct_gap_by_G₀W₀_from_HSE06_in_eV": 3.3, "excess_of_the_least_direct_gap_over_the_band_gap_by_G₀W₀_from_HSE06_in_eV": 0.45}, "structure": {"cell": {"a": 7.511, "c": 9.263}, "sites": [["Hg", "6c", 0.4967, 0.5033, 0], ["As", "2a", 0, 0, 0.0166], ["S", "2b", "1/3", "2/3", 0.1349], ["S", "6c", 0.1487, 0.8513, 0.3853], ["Cl", "2b", "1/3", "2/3", 0.7115]], "relaxed_in": "r²SCAN", "starting_structure": "a measured one from the Crystallography Open Database"}, "notes_on_the_results": {"notes": ["Band gap by G₀W₀: 2.85 eV, indirect, from K to a point near k = (0, 0, 0.25). The least direct gap is 3.30 eV, at Γ. Here k is in the reciprocal axes of the conventional cell.", "In HSE06, G₀W₀'s two edge states lie 2.33 eV apart. With bare exact exchange in place of HSE06's exchange and correlation they would lie 7.8 eV apart, so screening takes back 5.0 eV. The quasiparticles' weights Z are 0.78 at the top and 0.81 at the bottom.", "Convergence: 18 k-points, with the screening and the empty bands cut off at 100 eV, give an unconverged 2.76 eV. Extrapolating the mesh, from 8 and 18 points, changes that by +0.02 eV. Extrapolating the basis, by runs with harder PAW files and cutoffs of up to 260 eV on a coarser mesh, from r²SCAN, and by a remainder that is fitted to higher cutoffs in small cells, changes it by +0.07 eV. An edge lies between the mesh's points, where the correction is interpolated. The numerical error is about ±0.07 eV, mostly from the basis."], "on_the_method": {"caveats": ["An edge lies between the mesh's points, where the correction is interpolated. The numerical error is about ±0.07 eV, mostly from the basis."], "uncertainty_of_the_calculation": {"band gap": "0.07 eV"}}}, "run_times": {"this_calculation": ["G₀W₀@HSE06 quasiparticle energies with their ground state, 2 runs (18 atoms, 1,134 bands, 100 eV screening cutoff): 89 s (2×2×2 k-mesh) and 4.6 min (18 k-points) on 16 vCPUs (Intel Xeon).", "G₀W₀@r²SCAN quasiparticle energies with their ground state, 3 runs (18 atoms, 1 k-point): from 14 s (1,134 bands, 100 eV screening cutoff) to 46 s (2,284 bands, 165 eV screening cutoff) on 4 vCPUs (AMD EPYC), summing to 82 s.", "G₀W₀@r²SCAN quasiparticle energies with their ground state (18 atoms, 1 k-point, 4,414 bands, 260 eV screening cutoff): 89 s on 16 vCPUs (AMD EPYC).", "r²SCAN single point with band energies, 2 runs (18 atoms, 3×3×3 k-mesh): 11 s (bands at 3 k-points) and 14 s (bands at 4 k-points) on 4 vCPUs (AMD EPYC).", "r²SCAN+SOC single point with band energies (18 atoms, 3×3×3 k-mesh, with a search for the band edges over many further k-points): 33 s on 16 vCPUs (AMD EPYC).", "Together these used 2.3 vCPU-hours."]}}